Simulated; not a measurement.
{"formula": "LiY3Tl4", "space_group": "R-3m", "property": "optical response and colour of a metal", "method": {"name": "r²SCAN", "program": "dft", "known_error": "In our tests on 21 metals, its reflectance near 633 nm missed the measured one by 4 percentage points in the median, but by 19 to 28 in copper, TiN and AuAl₂, and in an earlier test by 38 in VN."}, "notes": ["The spectrum is that of independent particles, without local fields or spin–orbit coupling. The free electrons' damping isn't calculated, but taken as 0.1 eV. The transitions between bands are smeared by 0.1 eV, and their lifetimes, which would smooth peaks and dips, are left out.", "A reflectance is a flat surface's at normal incidence, and the colour is that of its mirror reflection in daylight. They and ε are means over polarisations. The film is free-standing and has that mean ε, and the sunlight is AM1.5G. The sphere is far smaller than the wavelength, and a value for a range is a mean over photon energy.", "The lowest plasmon is taken as the first energy at which ε₁ rises through zero with an ε₂ under 2, or under 5 if that zero is sharp. The strongest peak of energy loss can lie far higher. Over 8 eV ε₁ often grazes zero, so the plasmon can be many eV wide, and another zero could have counted. Its energy hasn't been tested against measurement."], "structure": {"cell": {"a": 5.213, "c": 26.364}, "sites": [["Li", "3a", 0, 0, 0], ["Y", "3b", 0, 0, 0.5], ["Y", "6c", 0, 0, 0.2557], ["Tl", "6c", 0, 0, 0.1234], ["Tl", "6c", 0, 0, 0.3738]], "relaxed_in": "r²SCAN", "starting_structure": "a calculated one from the Alexandria database"}, "values": {"unscreened_plasma_energy_of_free_electrons_eV": 3.96, "least_unscreened_plasma_energy_over_polarisations_eV": 3.9, "polarisation_of_plasmon_and_onset": "none, as they are those of the mean ε", "lowest_plasmon_eV": 11.15, "interband_onset_eV": null, "reflectance_percent": {"450 nm": 60, "550 nm": 61, "633 nm": 62, "650 nm": 62}, "permittivity_at_633_nm": {"ε1": -6.5, "ε2": 23}, "interband_ε2": {"0.5 eV": 80, "0.75 eV": 44, "1 eV": 32, "1.25 eV": 26, "1.5 eV": 27, "2 eV": 22, "3 eV": 11, "5 eV": 6.5}, "plasmonic_quality_−ε1/ε2_at_633_nm": 0.28, "colour_CIELAB": {"L*": 83, "a*": -1, "b*": 2, "C*": 2}, "sunlight_absorbed_by_an_opaque_piece_percent": 37, "daylight_through_a_10_nm_film_percent": 21, "width_of_hyperbolic_range_eV": 0.0, "absorption_of_a_small_sphere_in_water_um2_per_um3": {"400 to 700 nm": 17, "700 to 1350 nm": 5.0}, "mean_interband_ε2_from_800_to_2500_nm": 38}, "ground_state": {"method": "r²SCAN", "program": "dft", "energy_above_hull_meV_per_atom": 8, "magnetic_order": "none"}, "notes_on_the_results": {"notes": ["The free electrons' plasma energy is 3.96 eV (3.9 across c and 4.1 along c). With the transitions between bands, the lowest plasmon lies at 11.15 eV, where the mean ε₁ rises through zero and ε₂, with the free electrons' part, is 0.50.", "Up to 8 eV, the mean ε₂ of the transitions between bands has a local peak of 3.1 at 7.6 eV. It is already over 1 at 0.3 eV, the lowest energy that is looked at, so no onset is given. A clear window, in which it stays under 1 just above the plasmon, is looked for only where the plasmon lies under 5 eV.", "At 633 nm, depending on the polarisation, it reflects 61% across c and 65% along c, a contrast of 4 points.", "The absorption of a small sphere of it in water has no strong, clear peak between 0.5 and 5 eV, but rises to 81 μm² per μm³ by 5 eV. The sphere's plasmon needs ε₁ near −3.5 and a small ε₂.", "From 1.30 eV to 1.73 eV, ε₁ is negative for one polarisation and positive for another. But to count as hyperbolic it has to be larger in size than ε₂ in both, and no such range is 0.05 eV wide. Within that stretch it comes nearest at 1.40 eV, where ε is 1.1 + 27i across c and −7.6 + 31i along c."]}, "run_times": {"this_property": ["r²SCAN single point with independent-particle optics (8 atoms, 338 k-points, 169-point k-mesh for the optics, 118 bands, k·p interpolation between the k-points): 74 s on 4 vCPUs (Intel Xeon)."]}}